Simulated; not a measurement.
{"formula": "SrMnRhP2", "space_group": "I-4m2", "property": "plasma frequency and Fermi velocity", "method": {"name": "r²SCAN", "program": "The DFT code and BoltzTraP2 26.3.1", "known_error": "In our tests on 28 metals, its plasma frequencies missed the measured ones by 13% in the median and were mostly too high, most of all in the magnets Fe and FeSn, at 1.7 and 2.6 times the measured."}, "notes": ["BoltzTraP2 interpolated the bands from 314 irreducible k-points. The sums over the Fermi surface are at 300 K, without spin–orbit coupling, averaged over magnetic domains. The plasma frequency is Drude's, unscreened. All electrons are taken to have one mean free path λ, which isn't calculated. Correlations that make electrons heavier are left out.", "These are the figures of the magnetic order that is given, and can change much with that order.", "The remaining notes are on the crystal's structure and ground state.", "r²SCAN can give a metal moments that are too large, or that the real one lacks, and can choose the wrong order."], "caution": "The crystal's structure or ground state is in some doubt; see the notes after the results.", "values": {"plasma_frequency_eV": 2.33, "rms_fermi_velocity_1e5_m_per_s": 3.16, "resistivity_times_mean_free_path_1e-16_ohm_m2": 29.5, "lowest_plasma_frequency_eV": 1.66, "highest_plasma_frequency_eV": 2.6, "resistivity_times_mean_free_path_along_best_axis_1e-16_ohm_m2": 23.8, "resistivity_times_mean_free_path_along_worst_axis_1e-16_ohm_m2": 56.4}, "structure": {"cell": {"a": 3.949, "c": 11.852}, "sites": [["Sr", "2a", 0, 0, 0], ["Mn", "2c", 0, 0.5, 0.25], ["Rh", "2d", 0, 0.5, 0.75], ["P", "4e", 0, 0, 0.3581]], "relaxed_in": "r²SCAN", "starting_structure": "a calculated one from the Open Quantum Materials Database"}, "ground_state": {"method": "r²SCAN", "program": "dft", "energy_above_hull_meV_per_atom": 74, "magnetic_order": "antiferromagnetic"}, "notes_on_the_results": {"notes": ["The plasma frequency is 2.60 eV in the ab plane and 1.66 along c, with a root mean square of 2.33. On their own k-mesh, these sums have 0.39 states per eV and atom at the Fermi level.", "The resistivity times λ is 23.8 × 10⁻¹⁶ Ω m² in the ab plane and 56.4 along c, with a harmonic mean of 29.5.", "The remaining notes are on the crystal's structure and ground state.", "In its magnetic order, a distortion strains the crystal by up to 0.6% and shifts atoms by up to 0.02 Å, which is averaged out in the structure that is given."]}, "run_times": {"this_property": ["r²SCAN single point with band energies, 3 runs (10 atoms, 525 k-points, spin-polarised): from 28 s (bands at 128 k-points) to 57 s (bands at 320 k-points) on 16 vCPUs (AMD EPYC), summing to 2.1 min.", "BoltzTraP2, band interpolation and Boltzmann transport, 2 runs (10 atoms, 12 bands): 4 s (128 irreducible k-points) and 6 s (314 irreducible k-points) on 4 vCPUs (AMD EPYC).", "Together these used 35 vCPU-minutes."]}}